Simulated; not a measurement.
{"formula": "Ba2Ir7O18", "space_group": "P-1", "property": "relaxed structure and formation energy", "method": {"name": "r²SCAN", "program": "our DFT code", "known_error": "On oxides and halides in our tests, it missed measured formation enthalpies by 0.07 eV per atom and volumes by 1% on average. Its competing phases and elements may have used any of our builds. Put on one zero, their energies agreed within 0.13 meV per atom in nine of ten, but about one magnetic run in fifty ended in another state."}, "notes": ["A learned potential took the relaxation's first steps, and DFT finished it. No distortion of lower symmetry was looked for, except any that an order of spins or orbitals brings, so the crystal may be unstable against one.", "The values with spin–orbit coupling rest on a further run, with no atom moved and the spins started along c. All the others leave it out. In our tests on six compounds, our DFT code and VASP differed by 0.01 eV per atom on average in the coupling's effect on the formation energy.", "The hull is built from a list of measured and predicted phases of these elements, in the same method. Most of those were relaxed by a learned potential and then loosely by DFT, which in a few left the potential's cell as it was.", "In our tests the cohesive energies of 22 transition metals missed by 0.4 eV per atom on average, and a compound carries its elements' errors in proportion.", "The states at the Fermi level are averaged over about 0.1 eV.", "A label such as Ir1 counts that element's sites, in the structure's order.", "The formation energy is relative to bcc Ba, fcc Ir and O₂ molecules.", "Our list of phases has no other structure of this formula, so none was compared.", "Without a U, r²SCAN can turn an insulating oxide or halide with moments into a metal.", "The magnetic orders were compared without spin–orbit coupling, which is strong on Ir, and can change which is lowest.", "r²SCAN can give a metal moments that are too large, or that the real one lacks, and can choose the wrong order."], "caution": "Some of these results are doubtful; see the notes after them.", "structure": {"cell": {"a": 6.787, "b": 7.09, "c": 7.592, "alpha": 92.66, "beta": 95.89, "gamma": 115.02}, "sites": [["Ba", "2i", 0.3152, 0.6876, 0.1234], ["Ir", "1a", 0, 0, 0], ["Ir", "2i", 0.1736, 0.3776, 0.699], ["Ir", "2i", 0.1911, 0.8726, 0.6847], ["Ir", "2i", 0.3959, 0.2801, 0.3842], ["O", "2i", 0.0778, 0.2759, 0.9224], ["O", "2i", 0.0941, 0.6, 0.7766], ["O", "2i", 0.0981, 0.1276, 0.251], ["O", "2i", 0.0984, 0.7639, 0.4424], ["O", "2i", 0.2735, 1.0009, 0.9292], ["O", "2i", 0.2787, 0.1652, 0.6121], ["O", "2i", 0.3172, 0.5069, 0.4851], ["O", "2i", 0.4722, 0.555, 0.8097], ["O", "2i", 0.4933, 0.92, 0.6694]], "relaxed_in": "r²SCAN", "before_relaxation": {"source": "a guess, made by putting other elements into another crystal's structure, and relaxing or resizing it with learned potentials", "space_group": "P-1", "cell": {"a": 6.77, "b": 7.104, "c": 7.59, "alpha": 92.5, "beta": 95.8, "gamma": 114.74}, "sites": [["Ba", "2i", 0.3159, 0.6907, 0.1257], ["Ir", "1a", 0, 0, 0], ["Ir", "2i", 0.1762, 0.3814, 0.6968], ["Ir", "2i", 0.1934, 0.8769, 0.6838], ["Ir", "2i", 0.3963, 0.2831, 0.3853], ["O", "2i", 0.0749, 0.2736, 0.9191], ["O", "2i", 0.0947, 0.6011, 0.7704], ["O", "2i", 0.0958, 0.1271, 0.2522], ["O", "2i", 0.0994, 0.773, 0.4404], ["O", "2i", 0.2746, 0.999, 0.9319], ["O", "2i", 0.2834, 0.1681, 0.6126], ["O", "2i", 0.3152, 0.512, 0.4799], ["O", "2i", 0.4759, 0.5558, 0.8107], ["O", "2i", 0.4926, 0.9206, 0.6691]]}}, "values": {"formation_energy_eV_per_atom": -1.275, "energy_above_hull_meV_per_atom": 0, "cohesive_energy_eV_per_atom": 5.17, "band_gap_eV": 0.0, "states_at_fermi_level_per_eV_per_atom": 0.35, "unenhanced_sommerfeld_coefficient_mJ_per_K2_per_mol_of_atoms": 0.82, "density_g_per_cm3": 9.67, "volume_Å3_per_atom": 12.14, "magnetic_order": "antiferromagnetic", "kind_of_order_is_decided_in_this_method": false, "net_moment_μB_per_formula_unit": 0.0, "formation_energy_with_spin_orbit_eV_per_atom": -1.306, "band_gap_with_spin_orbit_eV": 0.0, "states_at_fermi_level_with_spin_orbit_per_eV_per_atom": 0.45, "dimensions_of_bonding": 3, "is_polar": false, "nearest_neighbours_Å": {"Ir–O": 1.87, "Ba–O": 2.71}, "neighbours": {"Ba": "12 O at 2.71 to 3.10 Å [BaO₁₂ anticuboctahedron]", "Ir1, Ir2 and Ir3": "6 O at 1.87 to 2.07 Å [IrO₆ octahedron, angles 77 to 102°]", "Ir4": "6 O at 1.91 to 2.04 Å [IrO₆ octahedron, angles 77 to 98°]", "O1, O2 and O5": "2 Ir at 1.94 to 1.98 Å (105 to 129° apart) and 2 Ba at 2.78 to 2.92 Å", "O3": "3 Ir (1 at 1.98, 1 at 1.99 and 1 at 2.07 Å)", "O4 and O9": "2 Ir at 1.87 to 1.95 Å (129 to 135° apart) and 1 Ba at 2.83 to 3.10 Å", "O6 and O7": "3 Ir at 2.01 to 2.04 Å and 1 Ba at 2.99 to 3.08 Å", "O8": "2 Ir at 1.95 and 1.97 Å (103° apart) and 2 Ba at 2.71 and 2.98 Å"}, "shortest_distances_of_other_pairs_Å": {"Ir–Ir": 3.06, "Ba–Ir": 3.57}, "lowest_mixture_of_other_formulas": [{"formula": "Ba4Ir6O19", "space_group": "I23", "share_of_atoms": 0.537, "formation_energy_eV_per_atom": -1.574, "structure_is_by_analogy": true}, {"formula": "IrO2", "space_group": "P4_2/mnm", "share_of_atoms": 0.444, "formation_energy_eV_per_atom": -0.949, "structure_is_from": "the Materials Project"}, {"formula": "O2", "space_group": "C2/m", "share_of_atoms": 0.018, "formation_energy_eV_per_atom": -0.028, "structure_is_from": "the Materials Project"}], "energy_above_that_mixture_meV_per_atom": -7}, "notes_on_the_results": {"notes": ["Through its 12 O, Ba shares faces with 1 Ba and 3 Ir, edges with 2 Ba and 5 Ir, and corners with 7 Ir. Through its 6 O, each Ir shares faces with 0 to 2 Ba, edges with 1 to 2 Ba and 1 to 3 Ir, and corners with 1 to 4 Ba and 4 to 6 Ir (Ir–O–Ir 125 to 135°).", "The relaxed crystal is itself among the listed phases, one built by analogy with a form of Ba₂Ru₇O₁₈.", "The magnetic order is undecided, since the lowest states are too close to rank with confidence.", "Spin–orbit coupling takes its largest spin moment from 0.32 to 0.13 μB."]}, "run_times": {"relaxation_and_ground_state": ["The learned potential PET-MAD, first guess at the structure, which DFT may not use (27 atoms): 10 s on 4 vCPUs (Intel Xeon).", "Our DFT code, r²SCAN single point, 17 runs: from 12 s (27 atoms, 100 k-points, light settings) to 3.0 min (27 atoms, 320 k-points, spin-polarised) on 16 vCPUs (AMD EPYC), summing to 18 min.", "Our DFT code, r²SCAN relaxation, 3 runs (spin-polarised): from 86 s (27 atoms, 120 k-points, 6 steps) to 2.5 min (54 atoms, 72 k-points, 7 steps) on 16 vCPUs (AMD EPYC), summing to 5.9 min.", "Our DFT code, r²SCAN single point with band energies (54 atoms, 160 k-points, bands at 217 k-points, spin-polarised): 7.3 min on 16 vCPUs (AMD EPYC).", "Our DFT code, r²SCAN single point with density of states (54 atoms, 36 k-points, 288-point k-mesh for the density of states, spin-polarised): 3.8 min on 16 vCPUs (AMD EPYC).", "Our DFT code, r²SCAN+SOC single point with density of states (54 atoms, 36 k-points, 288-point k-mesh for the density of states): 93 min on 16 vCPUs (AMD EPYC).", "Together these used 34 vCPU-hours."]}}